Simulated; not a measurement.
{"film": "amorphous In–Ga–Zn oxide (In:Ga:Zn = 1:3:2)", "defect": "one N in place of an O", "series": "N atoms in place of O in amorphous In–Ga–Zn oxide (In:Ga:Zn = 1:3:2), from site to site", "method": "Plane-wave PAW DFT in our DFT code, at the one k-point (¼, ¼, ¼) and at the film's own fixed lattice. r²SCAN found the structures, with the middle of a smooth cutoff at 330 eV in the searches and then at 540 eV. HSE06, DD-PBE0 and HISS are single points at those structures, at 510 eV. DD-PBE0 has 1/ε∞ = 0.294 of exact exchange, by the film's calculated ε∞, and HISS is a double range-separated hybrid. An even number of electrons was relaxed without spin, and then tested for a lower magnetic state in r²SCAN, but not in the hybrids. \"HSE06, relaxed\" is no single point, but has each structure converged again in HSE06. At each charge DFT relaxed starting structures about the site. Where a first round of those gave a form of the wanted sort, with an even number of electrons, a learned potential proposed more. The lowest form of that sort was taken, which needn't be the lowest in the cell. Where hops were searched, it then settled, step by step, into any lower minimum that it reaches with its charge kept, either over less than 0.2 eV or, if that minimum is no hop away, by a way no higher than its lowest hop. The film wasn't annealed about it. At −1 it's the ion N³⁻ at the chosen O's site, or within 2.5 Å of it. At 0 that N has one hole, and at +1 it's bonded to a neighbouring O, wherever the two then lie. A lone N with two holes, or one that is bonded to several O, wasn't searched. A single hole counts as trapped if two atoms have at least 0.45 of its spin in r²SCAN, by Hirshfeld's moments. r²SCAN tends to spread a hole, and to distort the film too little about it. It may find none where a hybrid would, and the hybrids' single points may bind one too weakly. That, or a missed form, would make the correlation energy U too low. A formation energy has the Fermi level at the same method's conduction edge, counts N from ½N₂ and O from ½O₂ at rest, and has Kumagai and Oba's correction for a charge's images. A level (q/q′) is the Fermi level at which those charges' lowest forms tie. Unless they say otherwise, levels are counted from the same method's conduction edge in the perfect cell, with its atoms at rest, so a positive one is in the band. The valence edge is that cell's highest filled level, and a level under it means that the holes would rather be in the band. Two charges' forms may lie at different places, and what is calculated from both then includes the energy of that move. The edges are from a 2×2×2 mesh through Γ. Electrons that spread over more than a quarter of the atoms are the band's, and give no value. Atoms' charges and spins, lengths and harmonic wavenumbers are r²SCAN's, the last with all but the defect's own atoms held. A free energy adds the ideal gases, those atoms' modes and an O₂'s spin states, less the chosen O's three modes for each O of the film that those atoms include or replace, and no other change in the film's vibrations or edges. To see whether the glass itself had relaxed, each of r²SCAN's forms was undone and relaxed, which can miss a gain. A form one hop away wasn't, and may include one. It's the end of a hop that was recorded, and others may end lower. In, Ga and Zn count as bonded to O, F or N within 2.65, 2.35 and 2.5 Å, and to Cl within 0.35 more. Two anions are bonded within 2.1 Å, or 2.3 with Cl. A metal's count of O leaves out an added O₂. Its bond to O is broken or made if it passes that length by 0.15 Å on both sides. Coordinates are in Å from the middle of the defect's anions, or from the O that has most of a lone hole, as are a form's distances to the chosen site and to other forms. The film's change leaves out any atom that is added or taken out, with its bonds.", "film's_making": "The film is modelled by 8 cubic, periodic and stoichiometric cells of 168 atoms, with no surface and no hydrogen of their own. A learned potential cooled each from a melt, at 10 K/ps from 1,900 to 700 K, at no pressure. r²SCAN relaxed the cells to zero pressure, though a cube keeps a shear stress of about 1 GPa, and aged them: it put a vacancy (neutral, and +2) or a proton at each O, or a hydride beside each metal atom, relaxed, undid that and relaxed again, and kept any form that was over 0.04 eV lower with no O–O or metal–metal bond. A wider search can still find lower ones. A sputtered or ALD film isn't made so, and its structure may differ.", "known_errors": "At 30 sites of ten such defects in three compositions, r²SCAN's search was repeated with up to twice the starts and other random shakes. Of their 55 forms, 51 kept their energy within 0.05 eV. The other four differed by 0.3 to 0.5 eV (20 to 35% of r²SCAN's mean gap), two each way, so a search can miss a lower form. In cells four times as large, relaxed again in r²SCAN at the lower cutoff and with no new search, 55 formation energies moved by 0.13 eV, and 39 levels by 0.12 (root mean squares; both about 9% of that gap). Those of charged added O, of two holes and of two trapped electrons moved by up to 0.5. At the same structures, 16 r²SCAN levels differed in VASP by 0.04 eV, and 47 formation energies by 0.08 (root mean squares; 3 and 6% of that gap). From each method's conduction edge, 27 two-electron levels of added O, and of N, F or Cl in an O's place, lay on average 0.60 eV higher in r²SCAN than in the RPA with G₀W₀'s edge, and 0.42 higher in HSE06 (20 and 14% of G₀W₀'s gap). DD-PBE0's and HISS's differed from the RPA's by 2 and 4% of it (root mean squares).", "lab_check": "No energy or level of this defect in an amorphous film was compared with a measurement, so those and their trends with composition are unchecked. In crystals, the enthalpies of making Zn₃N₂, GaN and InN from their metals' oxides and N₂, with O₂ given off, were compared with measured ones, at 298 K and with r²SCAN's harmonic modes. HSE06's were 8% too low (0.39 eV for each N; a root mean square), which misses our bar of 0.2 eV, DD-PBE0's 8%, r²SCAN's 6% and HISS's 3%. HSE06's changes between metals were off by 22% of the measured changes, within our bar of 50%. In crystalline ZnO, the (0/−1) level's depth under the conduction edge was compared with a measured optical threshold. HSE06's was 45% too shallow (0.95 eV), which misses our bar of 0.3 eV, r²SCAN's 72%, DD-PBE0's 30% and HISS's 27%, though a threshold can overstate a level's depth. There HSE06 puts most of the neutral form's hole on N, as is observed. The level's change between oxides is unchecked. HSE06's gap of amorphous InGaZnO₄ is 21% under measured ones, and DD-PBE0's and HISS's are 8 to 9% over.", "cell": {"atoms": "In12 Ga36 Zn24 O96", "side_Å": 12.92, "film's_density_g/cm³": 5.48}, "site": "cell 4, site 157 (Ga3), an O that was chosen at random, apart from its cell's others", "that_O_in_the_perfect_film": {"its_metals_(and_how_many_O_each_has)": "Ga at 1.87 Å (4 O), Ga at 1.87 Å (4 O), Ga at 1.88 Å (4 O)", "Bader_charge_e": -1.33, "electron's_potential_energy_over_the_mean_at_O_eV": -0.64, "atoms_within_3.5_Å_of_it_xyz": "O 0.00 0.00 0.00; Ga -0.33 -1.82 -0.27; Ga -1.05 1.26 -0.90; Ga 0.86 0.41 1.62; O -0.38 -0.03 2.91; O -0.44 -2.03 -2.09; O -2.05 0.20 -2.12; O 2.50 -0.40 1.52; O -2.21 2.05 0.24; O 1.16 -2.79 0.30; O 0.05 2.39 -1.89; O -1.71 -2.42 0.77; O 1.63 2.11 1.58"}, "cell's_gap_eV": {"r²SCAN": 1.77, "HSE06": 2.94, "DD-PBE0": 4.08, "HISS": 3.84, "HSE06, relaxed": 2.99}, "calculated_static_permittivity_in_the_correction": 11.3, "charges": [{"charge": "+1", "starting_structures": "33, of which 1 shared their charge with a band, or had no bond to hold it", "it_is": "N bonded to an O", "bonds": ["O–N at 1.577 Å"], "its_anions": [{"atom": "O", "its_metals_(and_how_many_O_each_has)": "Ga at 1.91 Å (4 O), Zn at 2.05 Å (4 O)", "Bader_charge_e": -0.86}, {"atom": "N", "its_metals_(and_how_many_O_each_has)": "Ga at 1.92 Å (3 O), Ga at 1.92 Å (3 O), Ga at 1.99 Å (4 O)", "Bader_charge_e": -0.99}], "from_the_chosen_site_Å": 1.14, "film's_change": {"furthest_move": "O by 1.31 Å", "move_over_0.5_Å": "2 O and 1 Zn", "bonds_broken": "1 In–O and 1 Zn–O", "bonds_made": "1 Ga–O and 1 Zn–O"}, "atoms_within_3.5_Å_xyz": "O -0.56 -0.49 0.27; N 0.56 0.49 -0.27; Ga 0.61 -1.39 -0.93; Ga -0.32 1.87 -1.27; Ga 1.66 1.05 1.20; Zn -0.56 -0.86 2.29; O 0.56 0.73 2.65; O 2.08 -2.15 -0.11; O 0.48 -1.23 -2.73; O -1.37 0.96 -2.60; O -1.50 2.75 -0.24; O -0.03 -3.31 -1.01", "its_own_atoms'_wavenumbers_cm⁻¹": [765, 690, 531, 452, 327, 276], "formation_energy_eV": {"r²SCAN": 6.11, "HSE06": 6.32, "DD-PBE0": 6.85, "HISS": 6.99, "HSE06, relaxed": 6.33}, "of_which_the_images'_correction_in_r²SCAN_eV": 0.11, "to_add_for_a_free_energy_eV": {"against": "1 bar of N₂ and 0.2 bar of O₂"}}, {"charge": "0", "starting_structures": "6, of which 1 shared their charge with a band, or had no bond to hold it", "its_anions": [{"atom": "N", "its_metals_(and_how_many_O_each_has)": "Ga at 1.91 Å (3 O), Ga at 1.91 Å (3 O), Ga at 1.91 Å (3 O)", "Bader_charge_e": -1.19, "spin": 0.78}], "atoms_with_at_least_0.1_of_the_hole's_spin": [{"atom": "N", "its_metals_(and_how_many_O_each_has)": "Ga at 1.91 Å (3 O), Ga at 1.91 Å (3 O), Ga at 1.91 Å (3 O)", "Bader_charge_e": -1.19, "spin": 0.78, "is_the_defect's_own_atom": true}], "from_the_chosen_site_Å": 0.08, "film's_change": {"furthest_move": "O by 0.09 Å"}, "atoms_within_3.5_Å_xyz": "N 0.00 0.00 0.00; Ga -1.02 1.26 -0.99; Ga -0.27 -1.86 -0.32; Ga 0.94 0.41 1.62; O -0.31 -0.07 2.90; O -2.20 2.02 0.16; O 2.58 -0.42 1.47; O -0.42 -2.07 -2.14; O -2.03 0.21 -2.22; O -1.64 -2.47 0.74; O 1.22 -2.85 0.22; O 0.08 2.39 -1.99; O 1.73 2.10 1.60; Zn -1.35 -1.82 2.62", "formation_energy_eV": {"r²SCAN": 4.41, "HSE06": 4.51, "DD-PBE0": 4.51, "HISS": 4.56, "HSE06, relaxed": 4.5}}, {"charge": "−1", "starting_structures": "21", "it_is": "a nitride ion", "its_anions": [{"atom": "N", "its_metals_(and_how_many_O_each_has)": "Ga at 1.83 Å (3 O), Ga at 1.83 Å (3 O), Ga at 1.84 Å (3 O)", "Bader_charge_e": -1.64}], "from_the_chosen_site_Å": 0.13, "film's_change": {"furthest_move": "O by 0.20 Å"}, "atoms_within_3.5_Å_xyz": "N 0.00 0.00 0.00; Ga -0.42 -1.77 -0.21; Ga -1.12 1.21 -0.79; Ga 0.75 0.38 1.64; O 2.44 -0.44 1.70; O -0.73 -2.12 -2.01; O -2.19 0.26 -2.10; O 1.06 -2.85 0.29; O -0.11 2.40 -1.89; O -0.45 -0.06 3.03; O 1.56 2.10 1.74; O -2.33 2.10 0.26; O -1.76 -2.50 0.87; Zn 2.81 -1.97 0.58", "its_own_atoms'_wavenumbers_cm⁻¹": [793, 760, 289], "highest_filled_Kohn–Sham_level,_where_it's_over_the_valence_edge_and_lies_at_the_defect,_from_the_conduction_edge_eV": {"r²SCAN": -0.73, "HSE06": -1.67, "DD-PBE0": -2.76, "HISS": -2.48, "HSE06, relaxed": -1.68}, "formation_energy_eV": {"r²SCAN": 3.68, "HSE06": 3.45, "DD-PBE0": 3.01, "HISS": 3.24, "HSE06, relaxed": 3.42}, "of_which_the_images'_correction_in_r²SCAN_eV": 0.14, "to_add_for_a_free_energy_eV": {"against": "1 bar of N₂ and 0.2 bar of O₂", "100 °C": -0.05}}], "between_the_charges'_forms_in_r²SCAN_Å": {"+1 and 0": 1.1, "+1 and −1": 1.2, "0 and −1": 0.2}, "levels_from_the_conduction_edge_eV": {"(+1/−1)": {"r²SCAN": -1.22, "HSE06": -1.43, "DD-PBE0": -1.92, "HISS": -1.87, "HSE06, relaxed": -1.45}, "(+1/0)": {"r²SCAN": -1.71, "HSE06": -1.81, "DD-PBE0": -2.34, "HISS": -2.43, "HSE06, relaxed": -1.83}, "(0/−1)": {"r²SCAN": -0.73, "HSE06": -1.05, "DD-PBE0": -1.5, "HISS": -1.32, "HSE06, relaxed": -1.08}}, "those_levels_over_the_valence_edge_eV": {"(+1/−1)": {"r²SCAN": 0.55, "HSE06": 1.51, "DD-PBE0": 2.16, "HISS": 1.97, "HSE06, relaxed": 1.53}, "(+1/0)": {"r²SCAN": 0.06, "HSE06": 1.13, "DD-PBE0": 1.74, "HISS": 1.41, "HSE06, relaxed": 1.16}, "(0/−1)": {"r²SCAN": 1.04, "HSE06": 1.89, "DD-PBE0": 2.58, "HISS": 2.53, "HSE06, relaxed": 1.91}}, "correlation_energy_U,_the_second_electron's_level_less_the_first's_eV": {"r²SCAN": 0.98, "HSE06": 0.76, "DD-PBE0": 0.84, "HISS": 1.12, "HSE06, relaxed": 0.75}, "stablest_of_these_charges_at_the_conduction_edge,_before_any_hop": {"r²SCAN": "−1", "HSE06": "−1", "DD-PBE0": "−1", "HISS": "−1", "HSE06, relaxed": "−1"}, "those_methods_agree_on_it": true, "formation_energy_of_this_site's_bare_vacancy,_before_any_settling_elsewhere,_by_charge_eV": {"+2": {"r²SCAN": 5.36, "HSE06": 5.68, "DD-PBE0": 6.7, "HISS": 6.75}, "0": {"r²SCAN": 4.58, "HSE06": 4.47, "DD-PBE0": 4.59, "HISS": 4.99, "HSE06, relaxed": 4.47}}, "energy_of_filling_it_from_½N₂,_with_electrons_at_the_conduction_edge_eV": {"from charge 0 to −1": {"r²SCAN": -0.89, "HSE06": -1.02, "DD-PBE0": -1.59, "HISS": -1.75, "HSE06, relaxed": -1.05}, "from charge +2 to −1": {"r²SCAN": -1.68, "HSE06": -2.23, "DD-PBE0": -3.69, "HISS": -3.5}}, "note_on_the_runs": "A run of rough relaxations has up to four, with the time of all and the steps of the longest.", "run_times": ["rough r²SCAN relaxations of a search, in our DFT code, 24 runs (168 atoms): 61 to 1,376 s each on 4 vCPUs (AMD EPYC, Intel Xeon).", "relaxations with a learned potential, and not DFT, 2 runs (168 atoms): 6 to 8 s each on one shared H100.", "r²SCAN relaxation and single point, in our DFT code, 3 runs (168 atoms): 619 to 879 s each on 8 vCPUs (Intel Xeon).", "single points in HSE06, DD-PBE0, HISS, with the search for lower states, in our DFT code, 3 runs (168 atoms): 42 to 87 s each on one H100.", "HSE06 relaxation and single point, in our DFT code, 3 runs (168 atoms): 24 to 42 s each on one H100.", "r²SCAN force constants by finite differences, in our DFT code, 3 runs (168 atoms): 271 to 542 s each on 8 vCPUs (AMD EPYC, Intel Xeon).", "the molecule N₂ in each method, with its modes, in our DFT code (2 atoms): 301 s on 8 vCPUs (Intel Xeon).", "the molecule O₂ in each method, in our DFT code (2 atoms): 68 s on one H200.", "rough r²SCAN relaxations of a search, in our DFT code (168 atoms): 7 s on one H200.", "r²SCAN relaxation and single point, in our DFT code (168 atoms): 17 s on one H200.", "single points in HSE06, DD-PBE0, HISS, with the search for lower states, in our DFT code (168 atoms): 49 s on one H200.", "HSE06 relaxation and single point, in our DFT code (168 atoms): 21 s on one H200.", "single points in r²SCAN, HSE06, DD-PBE0, HISS, with the search for lower states, in our DFT code (168 atoms): 129 s on one H200.", "single points in HSE06, with the search for lower states, in our DFT code (168 atoms): 38 s on one H200."]}